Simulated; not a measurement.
{"formula": "Sr2Sc4As3O2", "space_group": "I4/mmm", "property": "electric field gradients and quadrupole couplings", "method": {"name": "r²SCAN", "program": "dft", "known_error": "In our tests on 74 crystals, 83 quadrupole couplings of various elements lay typically 10% from the measured ones, and within 25% four times in five, though small ones can be far off."}, "notes": ["The gradients are for atoms at rest. Vzz is the tensor's principal value of largest size. A coupling is the size of eQVzz/h, for the isotope's tabulated quadrupole moment Q (Stone, IAEA, INDC(NDS)-0833, 2021). A site's number counts its element's sites in the structure's order."], "caution": "Some of these results are doubtful; see the notes after them.", "structure": {"cell": {"a": 4.308, "c": 23.632}, "sites": [["Sr", "4e", 0, 0, 0.3059], ["Sc", "8g", 0, 0.5, 0.0754], ["As", "2a", 0, 0, 0], ["As", "4e", 0, 0, 0.1617], ["O", "4e", 0, 0, 0.416]], "relaxed_in": "r²SCAN", "starting_structure": "a calculated one from the Alexandria database"}, "values": {"sites": {"Sr": {"Vzz_1e21_V_per_m2": -0.94, "asymmetry": 0.0, "isotope": "87Sr", "quadrupole_coupling_size_MHz": 6.92, "highest_NQR_line_MHz": 1.15}, "Sc": {"Vzz_1e21_V_per_m2": -4.48, "asymmetry": 0.68, "isotope": "45Sc", "quadrupole_coupling_size_MHz": 23.8, "highest_NQR_line_MHz": 4.86}, "As1": {"Vzz_1e21_V_per_m2": 0.86, "asymmetry": 0.0, "Vzz_axis": "along c", "isotope": "75As", "quadrupole_coupling_size_MHz": 6.46, "highest_NQR_line_MHz": 3.23}, "As2": {"Vzz_1e21_V_per_m2": 4.27, "asymmetry": 0.0, "Vzz_axis": "along c", "isotope": "75As", "quadrupole_coupling_size_MHz": 32.1, "highest_NQR_line_MHz": 16.1}, "O": {"Vzz_1e21_V_per_m2": -0.39, "asymmetry": 0.0, "isotope": "17O", "quadrupole_coupling_size_MHz": 0.243, "highest_NQR_line_MHz": 0.073}}}, "ground_state": {"method": "r²SCAN", "program": "dft", "energy_above_hull_meV_per_atom": 27, "magnetic_order": "none"}, "notes_on_the_results": {"notes": ["By Löwdin's projections, As1's p orbital along the axis of Vzz holds 1.36 electrons, and the two across it 1.42 each on average; As2's p orbital along the axis of Vzz holds 1.36 electrons, and the two across it 1.38 each on average. These counts move charge from anions to cations, so they compare only between sites with like neighbours, and to about 0.03 electron. In our tests an imbalance of under 0.2 electron followed the gradient poorly.", "At Sr, Sc and O, a coarser mesh of k-points may change the gradient by up to a quarter, or by 0.04 × 10²¹ V/m² where it is small."]}, "run_times": {"this_property": ["r²SCAN single point with electric field gradients (11 atoms, 1,125 k-points): 14 s on 16 vCPUs (AMD EPYC).", "r²SCAN single point with electric field gradients (11 atoms, 512 k-points): 22 s on 4 vCPUs (AMD EPYC).", "r²SCAN single point (11 atoms, 512 k-points): 31 s on 4 vCPUs (AMD EPYC).", "Together these used 7.3 vCPU-minutes."]}}